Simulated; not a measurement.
{"formula": "Pa6BCl15", "space_group": "Im-3m", "property": "effective masses", "method": {"name": "r²SCAN+rVV10 without spin–orbit coupling or phonons, as the bare bands' conductivity masses, averaged over each edge's carriers at 300 K", "program": "The DFT code and BoltzTraP2 26.3.1"}, "notes": ["The distance to the next band is the least at one k-point, among the states within 0.1 eV of the edge.", "The masses are averaged over magnetic domains.", "The moments are held in their order, which a real crystal may have lost at 300 K. Another order, even of nearly the same energy, can halve or double a heavy mass.", "In reality an actinide's 5f bands are much changed by spin–orbit coupling and by correlation, which are left out, so the figures for any edge that is made of them are only a rough guide.", "The remaining notes are on the crystal's structure and ground state.", "Few compounds of Pa have been made, so a missing competing phase is likelier than usual.", "A partly filled 5f shell has several states in r²SCAN, and a calculation can end in one that is up to 0.1 eV per atom above the lowest, with another gap and another ranking of the magnetic orders.", "r²SCAN puts the filled 5f levels of protactinium too high and the empty ones too low, so the real gap may be much wider than r²SCAN's, as it was by 1.5 to 2 eV in our tests of three dioxides.", "The ground state's band edges weren't searched for again with spin–orbit coupling, so its gap with that may be too wide. The ground state's two gaps alone don't show whether spin–orbit coupling has inverted the bands.", "With spin–orbit coupling a gap in r²SCAN+rVV10 is usually too narrow, unless the bands are inverted, so it needn't be nearer the real one than the gap without.", "r²SCAN+rVV10 can choose the wrong magnetic order, or give one to a crystal that really has none."], "caution": "Some of these results are doubtful; see the notes after them.", "structure": {"cell": {"a": 10.716}, "sites": [["Pa", "12e", 0.2404, 0, 0], ["B", "2a", 0, 0, 0], ["Cl", "6b", 0, 0.5, 0.5], ["Cl", "24h", 0, 0.2538, 0.2538]], "relaxed_in": "r²SCAN+rVV10", "starting_structure": "a calculated one from the Alexandria database"}, "values": {"electron_mass_mₑ": 5.9, "electron_density_of_states_mass_mₑ": 6.2, "effective_density_of_conduction_states_at_300_K_per_cm3": 3.9e+20, "distance_to_the_next_conduction_band_of_its_spin_eV": 0.0, "hole_mass_mₑ": 27, "hole_density_of_states_mass_mₑ": 18, "effective_density_of_valence_states_at_300_K_per_cm3": 2e+21, "distance_to_the_next_valence_band_of_its_spin_eV": 0.0}, "ground_state": {"method": "r²SCAN+rVV10", "program": "dft", "energy_above_hull_meV_per_atom": 84, "magnetic_order": "antiferromagnetic"}, "notes_on_the_results": {"notes": ["Two bands of one spin meet at the conduction bottom, to within 5 meV.", "The magnetic cell is twice as large as the crystal's primitive cell. That folds the bands, so the next band can be the same one, brought from another wavevector.", "The remaining notes are on the crystal's structure and ground state.", "The ground state's moments on protactinium are the spins alone, without the orbital moments that spin–orbit coupling brings. The real moments on protactinium, and their order, may be quite different, or they may vanish.", "In its magnetic order, a distortion strains the crystal by up to 0.3% and shifts atoms by up to 0.05 Å, which is averaged out in the structure that is given."], "on_the_method": {"known_error": "We have no test on magnets or on bands as narrow as its electrons' and holes', whose masses depend strongly on the functional, and whose real carriers often hop as small polarons."}}, "run_times": {"this_property": ["r²SCAN+rVV10 single point with band energies, 6 runs (44 atoms, 32 k-points, spin-polarised): from 74 s (bands at 1 k-point) to 19 min (bands at 320 k-points) on 16 vCPUs (Intel Xeon), summing to 49 min.", "BoltzTraP2, band interpolation and Boltzmann transport (44 atoms, 60 bands, 159 irreducible k-points): 5 s on 4 vCPUs (AMD EPYC).", "Together these used 13 vCPU-hours."]}}